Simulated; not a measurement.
{"material": "amorphous Ge₂₉Te₇₁", "family": "infrared chalcogenide glasses", "design": {"base": "Te", "second": "Ge", "second_percent": 29, "third": null, "third_percent": 0, "fourth": null, "fourth_percent": 0}, "nominal_atomic_percent": {"Ge": 29.0, "Te": 71.0}, "method": "One cell of this glass, which learned potentials quenched from the melt and DFT then relaxed. One cell's values scatter about the glass's. The melts were cooled under a load, which was chosen to bring six trial glasses near their measured densities. So fast a quench leaves more disorder than a real glass has, and the composition may really crystallise or unmix. VASP then calculated the cells in r²SCAN+rVV10 at one k-point, without spin. A learned potential proposes how the ions follow a strain or a field, and directions in which it slides are pinned. That can leave one cell's modulus a fifth too high. The moduli are Voigt's averages, an upper bound. Neighbours are counted within 0.4 Å of the sum of their covalent radii but not across four-membered rings, and their means are over the atoms. The mean bond length averages each kind of bond's median. The formation energy is from the elements' crystals and molecules, with no correction. The electrons' responses are plain r²SCAN's. The spectrum is of independent electrons on a finer mesh, with the empty bands raised by HSE06's shift. Tauc's line is fitted where α is 100,000 to 400,000 per cm. The index is at 1550 nm, from that spectrum alone. The index leaves out the defects' absorption, below the Tauc gap or under 0.25 eV in r²SCAN. A nearly gapless cell's index can be a fifth from the others'.", "check_against_measurements": {"summary": "Against measurements on chalcogenide films and glasses, this method's mean error, and its root-mean-square error in a change, were: density 3% low and 4% (32 cases, and 1 with no value); Young's modulus 14% low and 20% (32 cases); index 7% high and 11% (18 cases); dielectric constant κ 4% high and 24% (8 cases, and 2 with no value); Tauc gap 22% low and 29% (27 cases). Over amorphous materials of all sorts, they were 1% high and 2% for 50 bond lengths, and 1% high and 13% for 53 coordination numbers. Between like materials the Tauc gap did no better than predicting no change. There were too few cases to judge dielectric constant κ. No formation energy or thermal conductivity was compared.", "properties": {"density": {"bar": "met", "least_change_taken_as_resolved": "10%"}, "Young's modulus": {"bar": "missed, with an error in a change of 20%, against a bar of 13% and 44% for predicting no change", "least_change_taken_as_resolved": "22%"}, "refractive index": {"bar": "missed, with an error in a change of 11%, against a bar of 3.5% and 22% for predicting no change", "least_change_taken_as_resolved": "13%"}, "mean bond length": {"bar": "missed, with an error in a change of 2.7% among films, against a bar of 2% and 22% for predicting no change", "least_change_taken_as_resolved": "4%"}, "mean coordination number": {"bar": "missed, with an error in a change of 13% (15% among films), against a bar of 10% and 69% for predicting no change", "least_change_taken_as_resolved": "17%"}}, "failed": {"Tauc gap, between like materials": "an error in a change of 29%, against a bar of 9% and 24% for predicting no change"}}, "atoms_in_the_cell": {"Ge": 29, "Te": 71}, "density_g_per_cm3": 5.286, "youngs_modulus_gpa": 18.5, "mean_coordination": 2.58, "mean_bond_length_angstrom": 2.667, "formation_energy_ev_per_atom": 0.059, "bulk_modulus_gpa": 14.183, "shear_modulus_gpa": 7.212, "failures": [], "structure_from_the_learned_potential": {"cubic_cell_side_angstrom": 15.13, "positions_angstrom": {"Ge": [[15.119, 4.25, 7.509], [1.235, 0.76, 7.338], [9.701, 2.749, 4.413], [6.559, 1.652, 14.302], [12.586, 9.261, 4.045], [8.629, 2.287, 10.872], [7.689, 4.174, 1.604], [3.129, 11.601, 7.381], [2.06, 6.879, 6.146], [10.986, 14.191, 4.362], [8.462, 7.027, 5.482], [13.346, 7.66, 7.373], [10.092, 1.287, 7.915], [5.095, 5.695, 3.837], [10.661, 11.847, 1.633], [14.938, 5.476, 11.734], [2.698, 0.676, 2.54], [14.038, 11.504, 11.829], [4.504, 2.83, 11.431], [11.468, 5.044, 14.002], [8.77, 6.759, 12.358], [6.312, 2.372, 2.689], [2.246, 3.979, 8.456], [9.516, 10.688, 5.078], [0.06, 3.355, 14.648], [10.588, 12.843, 12.983], [3.884, 12.417, 3.509], [15.078, 7.149, 14.86], [9.502, 8.841, 8.923]], "Te": [[12.423, 11.264, 13.925], [9.466, 7.054, 14.804], [11.43, 1.273, 3.105], [7.275, 10.966, 11.361], [0.794, 12.309, 8.377], [9.822, 14.644, 0.764], [7.071, 9.493, 5.59], [10.243, 12.448, 10.434], [3.985, 3.438, 3.026], [3.482, 7.725, 4.117], [4.428, 11.637, 14.971], [5.767, 11.103, 2.228], [1.512, 9.261, 14.811], [10.735, 3.49, 6.653], [13.339, 5.566, 8.916], [3.907, 9.732, 9.146], [7.47, 1.476, 4.825], [1.625, 5.339, 14.029], [1.04, 12.699, 12.724], [8.818, 12.895, 3.52], [12.949, 13.163, 10.079], [2.392, 10.853, 4.993], [1.773, 1.314, 15.029], [5.031, 13.365, 7.48], [10.393, 5.01, 11.401], [6.5, 5.261, 5.924], [9.736, 9.059, 11.541], [10.248, 9.256, 2.844], [9.182, 6.476, 8.093], [0.338, 1.191, 3.714], [0.484, 8.859, 6.873], [0.695, 14.179, 5.463], [11.112, 14.181, 6.951], [6.189, 6.583, 11.76], [14.88, 9.238, 10.794], [5.982, 0.231, 1.255], [2.197, 13.203, 1.697], [4.076, 7.67, 0.418], [8.543, 12.385, 14.566], [3.436, 6.261, 8.303], [6.561, 6.575, 1.774], [7.588, 1.202, 8.54], [1.955, 3.046, 10.859], [12.959, 12.781, 3.332], [14.428, 0.062, 0.487], [11.282, 1.504, 10.191], [13.094, 7.102, 13.142], [10.785, 0.331, 13.368], [7.601, 10.506, 8.227], [4.48, 3.229, 14.006], [14.361, 14.786, 12.894], [14.055, 1.956, 7.413], [4.767, 12.08, 10.48], [4.645, 14.515, 4.841], [14.62, 9.645, 2.512], [5.579, 9.265, 13.811], [12.715, 11.271, 5.766], [1.481, 14.664, 9.645], [8.499, 3.371, 14.427], [0.631, 4.986, 5.134], [13.655, 3.162, 12.54], [4.712, 0.264, 10.986], [3.35, 2.223, 6.923], [12.206, 6.951, 5.185], [12.07, 9.665, 8.49], [13.754, 3.845, 1.566], [9.809, 4.861, 2.917], [2.252, 9.311, 11.916], [6.275, 4.317, 10.128], [7.205, 0.123, 12.267], [14.374, 6.68, 2.157]]}}, "structure_relaxed_by_dft": {"cubic_cell_side_angstrom": 15.194, "positions_angstrom": {"Ge": [[0.022, 4.274, 7.526], [1.288, 0.734, 7.344], [9.755, 2.782, 4.399], [6.471, 1.672, 14.402], [12.602, 9.3, 4.026], [9.015, 2.038, 11.121], [7.645, 4.235, 1.624], [3.1, 11.691, 7.43], [2.117, 6.957, 6.199], [11.124, 14.281, 4.343], [8.535, 7.061, 5.422], [13.404, 7.675, 7.339], [10.275, 1.337, 7.956], [5.067, 5.709, 3.894], [10.697, 11.938, 1.581], [14.922, 5.451, 11.775], [2.672, 0.72, 2.525], [14.069, 11.43, 11.835], [4.431, 2.868, 11.519], [11.544, 4.975, 14.125], [8.799, 6.662, 12.465], [6.291, 2.433, 2.75], [2.254, 4.042, 8.502], [9.562, 10.81, 5.028], [0.087, 3.412, 14.748], [10.604, 12.894, 13.058], [3.937, 12.477, 3.504], [15.126, 7.267, 14.849], [9.566, 8.792, 8.955]], "Te": [[12.458, 11.284, 13.95], [9.498, 7.067, 14.896], [11.481, 1.322, 3.052], [7.37, 10.883, 11.465], [0.734, 12.367, 8.391], [9.788, 14.805, 0.766], [7.187, 9.622, 5.642], [10.196, 12.445, 10.518], [3.92, 3.439, 3.129], [3.576, 7.837, 4.218], [4.423, 11.638, 15.005], [5.818, 11.215, 2.175], [1.567, 9.357, 14.848], [10.871, 3.507, 6.61], [13.388, 5.577, 8.88], [3.985, 9.888, 9.219], [7.552, 1.484, 4.824], [1.599, 5.432, 13.966], [0.994, 12.742, 12.657], [8.914, 13.066, 3.439], [12.915, 13.086, 10.083], [2.439, 10.934, 5.02], [1.727, 1.272, 15.048], [5.029, 13.448, 7.521], [10.392, 4.826, 11.542], [6.567, 5.308, 5.935], [9.831, 8.921, 11.598], [10.269, 9.362, 2.803], [9.277, 6.439, 8.027], [0.282, 1.22, 3.673], [0.462, 8.907, 6.818], [0.587, 14.285, 5.45], [11.18, 14.259, 6.949], [6.245, 6.574, 11.741], [15.027, 9.166, 10.842], [5.959, 0.277, 1.318], [2.206, 13.271, 1.742], [3.953, 7.722, 0.483], [8.565, 12.464, 14.667], [3.47, 6.31, 8.365], [6.488, 6.624, 1.825], [7.825, 1.283, 8.736], [1.878, 3.153, 10.908], [13.057, 12.786, 3.348], [14.483, 0.019, 0.482], [11.592, 1.529, 10.174], [13.071, 7.109, 13.204], [10.847, 0.324, 13.422], [7.677, 10.508, 8.318], [4.407, 3.263, 14.109], [14.298, 14.741, 12.945], [14.183, 1.97, 7.369], [4.966, 12.18, 10.557], [4.63, 14.556, 4.902], [14.636, 9.784, 2.5], [5.511, 9.241, 13.873], [12.768, 11.275, 5.8], [1.434, 14.687, 9.657], [8.397, 3.448, 14.468], [0.755, 5.024, 5.164], [13.648, 3.162, 12.702], [4.497, 0.28, 11.184], [3.409, 2.247, 7.041], [12.309, 6.947, 5.119], [12.136, 9.66, 8.494], [13.867, 4.006, 1.599], [9.809, 4.888, 2.892], [2.333, 9.426, 11.933], [6.333, 4.229, 10.271], [6.968, 0.043, 12.419], [14.665, 6.8, 2.154]]}}, "run_times": ["melt and quench on a learned NEP in LAMMPS, and an anneal on PET-MAD-S 1.6, 6 runs (100 atoms): 954 to 1,323 s each on 4 vCPUs (AMD EPYC).", "r²SCAN+rVV10 relaxation in VASP, 6 runs (100 atoms): 780 to 1,800 s each on 16 vCPUs (AMD EPYC, Intel Xeon).", "r²SCAN response to a field in VASP, with no result, 2 runs: 62 to 106 s each on 16 vCPUs (Intel Xeon).", "r²SCAN+rVV10 elastic constants in VASP, 6 runs (100 atoms): 850 to 1,568 s each on 16 vCPUs (AMD EPYC, Intel Xeon).", "HSE06 levels in VASP, 4 runs (100 atoms): 187 to 1,286 s each on 16 vCPUs (AMD EPYC, Intel Xeon).", "r²SCAN optical spectrum in VASP, 4 runs (100 atoms): 486 to 1,096 s each on 16 vCPUs (AMD EPYC, Intel Xeon).", "r²SCAN response to a field in VASP, 2 runs (100 atoms): 4,077 to 4,292 s each on 16 vCPUs (AMD EPYC).", "r²SCAN+rVV10 force constants in VASP, 2 runs (100 atoms): 515 to 1,008 s each on 16 vCPUs (AMD EPYC, Intel Xeon)."]}